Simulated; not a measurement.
{"formula": "SrCu", "space_group": "P6_3/mmc", "property": "one free layer's structure and bands, and the energy to peel it off the crystal", "method": {"name": "r²SCAN+rVV10", "program": "dft", "known_error": "In our tests its exfoliation energies lay within the wide scatter of measurements for three crystals and 35% under the one measurement for a fourth, and of gapless layers only graphene has been compared, whose work function it put 0.3 eV too low."}, "notes": ["The layer's values leave out spin–orbit coupling.", "The layer was relaxed with about 14 Å of vacuum between its images, keeping its symmetry, and wasn't tested for distortions or unstable vibrations. Its cell is converged to about 0.3% by its stress, with any steps made between relaxations in fixed cells.", "The space group and the ground state are the bulk crystal's, as are the sizes of the errors in the later notes, though their warnings about the method hold for the layer too."], "caution": "Some of these results are doubtful; see the notes after them.", "values": {"exfoliation_energy_meV_per_Å2": 46.8, "exfoliation_energy_meV_per_atom": 185, "layer_band_gap_eV": 0.0, "layer_states_at_fermi_level_per_eV_per_atom": 0.65, "layer_work_function_eV": 3.0, "layer_magnetic_order": "none", "layer_thickness_between_outermost_nuclei_Å": 3.92, "layer_strain_when_freed_percent": 0.2, "layer_spacing_in_the_crystal_Å": 7.74, "shortest_contact_between_layers_Å": 4.5}, "structure": {"free_layer": {"layer_group_in_its_standard_setting": "p6/mmm", "cell": {"a": 4.283, "b": 4.283, "gamma": 120.0}, "columns": ["element", "x", "y", "height_Å"], "atoms": [["Sr", 0.0, 0.0, -1.961], ["Sr", 0.0, 0.0, 1.961], ["Cu", 0.3333, 0.6667, 0.0], ["Cu", 0.6667, 0.3333, 0.0]], "relaxed_in": "r²SCAN+rVV10"}, "bulk_crystal": {"cell": {"a": 4.274, "c": 15.474}, "sites": [["Sr", "4f", "1/3", "2/3", 0.6214], ["Cu", "2b", 0, 0, 0.25], ["Cu", "2c", "1/3", "2/3", 0.25]], "relaxed_in": "r²SCAN+rVV10", "starting_structure": "a calculated one from the Materials Project"}}, "ground_state": {"method": "r²SCAN+rVV10", "program": "dft", "energy_above_hull_meV_per_atom": 0, "magnetic_order": "none"}, "notes_on_the_results": {"notes": ["The shortest contact between the crystal's layers is Sr–Sr, which may be partly a chemical bond, unlike those in the van der Waals crystals of our tests.", "The remaining notes are on the crystal's structure and ground state.", "Only estimates put some other structures of this formula higher, so one may still be lower. They rest on stored DFT results in the DFT code's r²SCAN, shifted by a fit to the scale of the DFT code's r²SCAN+rVV10. Only the shift depends on structures that a learned potential relaxed."]}, "run_times": {"this_property": ["r²SCAN+rVV10 single point, 2 runs (8 atoms, 845 k-points): 6 to 51 s each on 16 vCPUs.", "r²SCAN+rVV10 single point, 4 runs (4 atoms, 169 k-points, cell with vacuum): from 10 s to 30 s (spin-polarised) on 4 vCPUs, summing to 84 s.", "r²SCAN+rVV10 relaxation in a fixed cell, 3 runs (4 atoms, 169 k-points, cell with vacuum, 3 steps): 17 to 58 s each on 4 vCPUs, summing to 98 s.", "r²SCAN+rVV10 single point with band energies (4 atoms, 169 k-points, bands at 90 k-points, cell with vacuum): 12 s on 4 vCPUs (AMD EPYC).", "Together these used 28 vCPU-minutes."]}}